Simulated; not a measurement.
{"material": "amorphous SiO₂/largely crystalline HfO₂ with an oxide layer of 50% Lu and 50% Tl", "family": "dipole layers between amorphous silica and largely crystalline hafnia", "design": {"dopant": "Tl", "codopant": "Lu", "share": 50}, "added_cations_1e14_per_cm2": {"Lu": 3.63, "Tl": 3.63}, "method": "Learned potentials made this structure. NEP89 quenched the two films, and PET-MAD relaxed them, and then, with every mass set to 25 u, melted the middle of the stack at 5000 K, held it at 3200 K for 4.5 ps, cooled it to 1400 K in 9 ps and then to 100 K, and relaxed it. r²SCAN at 500 eV (PAW, Γ point, dipole correction) then relaxed it for up to 12 steps, towards 0.12 eV/Å. Atoms tagged 0 stayed where the potentials put them, and those tagged 2 moved as one body. The undoped stacks' and crystalline oxides' values were calculated beforehand in the DFT code, with the same PAW files. A threshold shift is the vacuum step of a blank, which is the same stack with a layer of HfO₂, less this stack's.", "check_against_measurements": "This method missed its check: for six elements, differences between mean shifts were 0.32 V off, where 0.25 was allowed and predicting no change gives 0.44. That supports a large change's direction, and not its size. The other quantities are unchecked. No measured shift was compared for Lu. No measured shift was compared for Tl.", "limits": "There is no silicon channel, gate metal or fixed charge, and the layer was put at the interface by hand. The potentials have no explicit long-range electrostatics. PET-MAD's energies favour large dipoles more than r²SCAN's do, so it probably exaggerates differences between layers. The slab's free faces can set its gap. The melt's height is fixed by an assumed volume for each oxide, which the added thickness mostly repeats.", "note": "This is one small glass. Its step scatters from glass to glass by 0.6 to 1.2 V, depending on the layer, so only the mean of many is a prediction. A state's shares are as the DFT code divides it among the atoms, and another division would give other shares.", "zero_of_the_shifts": "The blank only adds HfO₂ to HfO₂, which should shift nothing, yet its vacuum step lies 0.26 ± 0.05 V from that of the stack with no layer, for an unknown cause. So the zero of these shifts is unsure by about that much, and those from the blank were mostly more negative than the measured ones.", "threshold_shift_of_all_cells_V": {"mean": -0.734, "standard_error": 0.084, "cells": 125, "mean_from_the_stack_with_no_layer": -0.454}, "r2SCAN": {"vacuum_step_hafnia_less_silica_eV": 0.26, "slab_gap_eV": 2.685, "highest_filled_state_shares": {"Si": 0.01, "O": 0.6, "Hf": 0.04, "Tl": 0.33, "Lu": 0.02}, "lowest_empty_state_shares": {"Si": 0.31, "O": 0.56, "Hf": 0.0, "Tl": 0.13, "Lu": 0.0}, "threshold_shift_V": -1.656, "largest_force_left_eV_per_angstrom": 0.256, "dopants": {"Lu": {"effective_coordination_number": 4.85, "oxygen_bond_angstrom": 2.17, "share_of_its_oxygens_on_Si": 0.45, "share_of_its_oxygens_on_Hf": 0.7}, "Tl": {"effective_coordination_number": 4.08, "oxygen_bond_angstrom": 2.702, "share_of_its_oxygens_on_Si": 0.6, "share_of_its_oxygens_on_Hf": 0.6}}, "Si_O_Si_bridges": 42, "oxygens_on_one_Si": 11, "O_O_bonds": 0}, "structure_from_the_learned_potentials": {"cell_angstrom": [10.5, 10.5, 29.0], "elements": "Si O O Si O O O O O O O O O O Si O O O O Si O Si O Si O O O Si O O Si O Si Si O O O O O Si O O Si Si Si Si Si O O O O O O Si Si O O O Si Si Si Si O O O O O O Si Si O O O O Hf O O Hf Hf O O Hf O O O O O Hf Hf O O Hf Hf O O Hf O O O O O Hf O O O Hf Hf Hf O O Hf O O O Hf O O O O O O O O Hf O Hf Hf Hf Hf O O O O O O O O Hf Hf Hf Hf O O O O Tl Tl Lu O O Lu O Lu Tl O Lu O O O Tl", "tags": "1001111100110100100000001010110110011001000101000001100100111100111110012212212222211111122211212111212122211212122211221122112121112212122211111111111111111111", "positions_angstrom": [[4.597, 5.873, 9.697], [6.033, 1.217, 6.437], [3.886, 8.082, 8.753], [10.306, 0.335, 15.972], [8.096, 10.309, 13.401], [1.798, 6.14, 11.949], [10.162, 0.955, 9.619], [5.414, 6.201, 10.951], [4.447, 2.524, 8.163], [1.002, 2.716, 5.4], [0.703, 0.515, 17.32], [8.737, 1.764, 11.682], [8.086, 0.843, 8.123], [1.555, 7.65, 9.901], [3.244, 1.565, 8.693], [6.092, 9.52, 7.969], [9.355, 1.593, 15.752], [9.304, 9.105, 8.172], [6.905, 5.936, 6.165], [1.547, 9.244, 6.004], [5.449, 5.414, 8.416], [9.769, 4.477, 8.633], [0.288, 3.91, 7.532], [2.596, 6.413, 6.127], [6.368, 0.813, 11.698], [10.462, 9.365, 5.725], [8.313, 9.932, 10.57], [6.982, 0.121, 7.139], [4.48, 2.644, 16.321], [2.627, 3.049, 12.638], [2.14, 1.703, 6.015], [0.404, 3.074, 11.28], [7.877, 9.497, 14.835], [4.805, 9.402, 8.94], [7.857, 9.764, 6.071], [9.032, 3.348, 9.492], [7.7, 7.872, 14.509], [8.753, 5.523, 7.942], [1.642, 5.239, 5.529], [2.582, 1.652, 11.844], [5.622, 3.816, 6.264], [9.032, 7.354, 6.108], [8.516, 5.862, 6.378], [7.909, 0.399, 11.898], [4.952, 2.414, 6.613], [1.121, 9.83, 13.278], [9.152, 8.893, 6.536], [4.192, 6.049, 6.107], [2.104, 0.169, 5.463], [2.278, 7.878, 5.422], [9.487, 4.816, 5.517], [2.74, 1.842, 10.194], [3.876, 6.74, 13.606], [5.515, 5.344, 6.78], [2.284, 7.912, 8.504], [5.108, 9.44, 10.49], [2.138, 6.531, 7.682], [2.01, 1.713, 7.651], [9.0, 10.421, 9.145], [2.395, 7.168, 13.242], [1.597, 6.064, 10.32], [9.771, 2.282, 10.54], [3.814, 0.082, 8.531], [1.738, 9.137, 7.607], [0.284, 5.353, 9.703], [10.333, 8.881, 13.095], [3.055, 5.435, 9.797], [1.337, 0.631, 12.324], [5.134, 10.263, 11.914], [0.465, 4.179, 5.942], [3.65, 2.209, 5.665], [5.474, 9.218, 13.026], [7.295, 9.942, 23.534], [2.047, 2.93, 23.551], [7.561, 8.314, 19.525], [2.047, 9.935, 23.539], [4.491, 6.428, 23.6], [2.205, 7.98, 19.54], [5.92, 2.931, 22.06], [9.735, 2.934, 23.597], [7.295, 2.938, 23.527], [0.675, 9.936, 22.067], [9.736, 6.438, 23.591], [0.365, 3.896, 14.888], [8.953, 4.709, 17.671], [6.202, 1.216, 17.935], [6.188, 3.004, 19.952], [7.515, 1.127, 19.497], [7.739, 4.5, 19.44], [2.047, 6.438, 23.55], [4.491, 2.925, 23.595], [0.677, 2.937, 22.076], [2.291, 4.565, 19.426], [3.363, 0.332, 18.176], [10.06, 4.685, 21.782], [5.263, 9.897, 17.638], [2.083, 8.183, 21.587], [9.531, 6.666, 16.14], [6.052, 9.895, 19.891], [3.39, 6.348, 19.798], [7.332, 8.185, 21.582], [9.82, 7.229, 14.218], [10.058, 8.187, 21.776], [9.568, 5.83, 12.941], [2.086, 4.688, 21.594], [8.59, 8.186, 23.164], [3.339, 1.178, 23.172], [1.912, 1.224, 19.372], [4.14, 9.433, 15.95], [7.333, 4.693, 21.578], [4.969, 3.044, 18.128], [4.49, 9.928, 23.598], [7.83, 4.262, 15.212], [9.736, 9.936, 23.59], [8.586, 1.186, 23.161], [7.33, 1.186, 21.576], [3.838, 4.789, 18.009], [6.171, 6.503, 19.951], [10.059, 1.189, 21.777], [4.804, 1.179, 21.776], [1.3, 9.884, 19.952], [6.45, 8.177, 17.866], [4.809, 4.682, 21.785], [3.339, 8.178, 23.173], [9.295, 9.555, 15.696], [4.918, 6.517, 18.346], [8.587, 4.685, 23.164], [10.366, 6.321, 17.987], [5.921, 9.931, 22.065], [0.853, 6.415, 19.923], [8.64, 2.737, 19.317], [1.309, 6.797, 14.37], [2.083, 1.19, 21.588], [4.807, 8.179, 21.782], [1.077, 10.372, 14.897], [7.297, 6.437, 23.543], [0.941, 2.923, 19.945], [0.678, 6.436, 22.073], [5.926, 6.432, 22.07], [3.342, 4.679, 23.178], [9.408, 3.551, 16.052], [8.7, 6.639, 19.18], [8.608, 9.974, 19.24], [1.142, 4.819, 17.805], [6.378, 4.722, 17.969], [2.953, 4.5, 15.672], [7.959, 6.984, 11.156], [2.27, 9.555, 16.812], [3.878, 0.722, 12.206], [3.36, 2.727, 19.35], [0.729, 4.311, 12.926], [3.839, 8.336, 18.312], [7.409, 5.938, 16.363], [6.027, 1.907, 14.737], [6.606, 9.917, 15.713], [5.209, 8.094, 14.746], [1.17, 7.937, 17.761], [2.378, 8.792, 13.022], [5.352, 6.511, 16.238], [4.903, 4.483, 12.95]]}, "structure_after_r2SCAN": {"cell_angstrom": [10.5, 10.5, 29.0], "elements": "Si O O Si O O O O O O O O O O Si O O O O Si O Si O Si O O O Si O O Si O Si Si O O O O O Si O O Si Si Si Si Si O O O O O O Si Si O O O Si Si Si Si O O O O O O Si Si O O O O Hf O O Hf Hf O O Hf O O O O O Hf Hf O O Hf Hf O O Hf O O O O O Hf O O O Hf Hf Hf O O Hf O O O Hf O O O O O O O O Hf O Hf Hf Hf Hf O O O O O O O O Hf Hf Hf Hf O O O O Tl Tl Lu O O Lu O Lu Tl O Lu O O O Tl", "tags": "1001111100110100100000001010110110011001000101000001100100111100111110012212212222211111122211212111212122211212122211221122112121112212122211111111111111111111", "positions_angstrom": [[4.629, 5.753, 9.752], [6.033, 1.217, 6.437], [3.886, 8.082, 8.753], [10.486, -0.182, 15.807], [8.267, 10.162, 13.304], [1.774, 6.005, 11.949], [10.19, 0.923, 9.549], [5.505, 5.954, 10.994], [4.447, 2.524, 8.163], [1.002, 2.716, 5.4], [0.9, -0.179, 17.143], [8.781, 1.719, 11.625], [8.086, 0.843, 8.123], [1.561, 7.609, 9.901], [3.244, 1.565, 8.693], [6.092, 9.52, 7.969], [9.534, 1.072, 15.776], [9.304, 9.105, 8.172], [6.905, 5.936, 6.165], [1.547, 9.244, 6.004], [5.449, 5.414, 8.416], [9.769, 4.477, 8.633], [0.288, 3.91, 7.532], [2.596, 6.413, 6.127], [6.423, 0.74, 11.756], [10.462, 9.365, 5.725], [8.334, 9.896, 10.526], [6.982, 0.121, 7.139], [4.428, 2.041, 15.964], [2.715, 2.836, 12.605], [2.14, 1.703, 6.015], [0.499, 2.98, 11.152], [8.01, 9.16, 14.595], [4.805, 9.402, 8.94], [7.857, 9.764, 6.071], [9.04, 3.325, 9.47], [7.88, 7.595, 14.055], [8.753, 5.523, 7.942], [1.642, 5.239, 5.529], [2.652, 1.452, 11.81], [5.622, 3.816, 6.264], [9.032, 7.354, 6.108], [8.516, 5.862, 6.378], [7.978, 0.339, 11.86], [4.952, 2.414, 6.613], [1.202, 9.564, 13.033], [9.152, 8.893, 6.536], [4.192, 6.049, 6.107], [2.104, 0.169, 5.463], [2.278, 7.878, 5.422], [9.487, 4.816, 5.517], [2.793, 1.792, 10.195], [3.971, 6.49, 13.366], [5.515, 5.344, 6.78], [2.284, 7.912, 8.504], [5.212, 9.385, 10.455], [2.138, 6.531, 7.682], [2.01, 1.713, 7.651], [9.006, 10.41, 9.122], [2.51, 7.031, 13.139], [1.593, 6.024, 10.325], [9.805, 2.238, 10.474], [3.814, 0.082, 8.531], [1.738, 9.137, 7.607], [0.277, 5.338, 9.691], [10.434, 8.6, 12.834], [3.066, 5.404, 9.802], [1.378, 0.439, 12.171], [5.234, 10.116, 11.917], [0.465, 4.179, 5.942], [3.65, 2.209, 5.665], [5.642, 9.007, 12.94], [7.37, 9.205, 23.195], [2.122, 2.194, 23.212], [7.619, 7.675, 19.188], [2.122, 9.198, 23.2], [4.565, 5.691, 23.261], [2.336, 7.269, 19.223], [5.994, 2.194, 21.721], [9.809, 2.198, 23.258], [7.369, 2.201, 23.188], [0.749, 9.199, 21.728], [9.811, 5.701, 23.252], [0.609, 3.274, 14.787], [8.88, 4.294, 17.501], [6.198, 0.591, 17.627], [6.231, 2.308, 19.618], [7.562, 0.499, 19.139], [7.67, 3.846, 19.129], [2.122, 5.701, 23.211], [4.565, 2.188, 23.256], [0.751, 2.2, 21.737], [2.262, 3.848, 19.068], [3.468, -0.403, 17.882], [10.134, 3.948, 21.443], [5.34, 9.228, 17.385], [2.158, 7.446, 21.248], [9.515, 6.246, 15.97], [6.091, 9.2, 19.548], [3.494, 5.612, 19.464], [7.406, 7.448, 21.243], [9.976, 7.017, 14.179], [10.133, 7.45, 21.437], [9.76, 5.556, 12.986], [2.161, 3.951, 21.255], [8.664, 7.449, 22.825], [3.414, 0.441, 22.834], [1.975, 0.464, 19.022], [4.298, 8.781, 15.666], [7.408, 3.956, 21.239], [4.944, 2.343, 17.784], [4.565, 9.191, 23.259], [8.243, 3.545, 15.088], [9.811, 9.199, 23.251], [8.661, 0.449, 22.822], [7.405, 0.449, 21.237], [3.771, 4.114, 17.631], [6.268, 5.693, 19.575], [10.133, 0.452, 21.438], [4.878, 0.442, 21.437], [1.376, 9.136, 19.64], [6.499, 7.435, 17.543], [4.883, 3.945, 21.446], [3.414, 7.441, 22.834], [9.466, 9.062, 15.426], [4.977, 5.786, 17.981], [8.661, 3.948, 22.826], [10.363, 5.763, 17.802], [5.996, 9.194, 21.726], [0.99, 5.669, 19.589], [8.65, 2.099, 18.8], [1.534, 6.913, 14.434], [2.158, 0.453, 21.249], [4.882, 7.442, 21.443], [1.207, 9.999, 14.674], [7.371, 5.7, 23.204], [0.983, 2.177, 19.592], [0.752, 5.699, 21.734], [6.0, 5.695, 21.731], [3.417, 3.942, 22.839], [9.799, 2.995, 16.138], [8.873, 6.126, 19.096], [8.618, 9.34, 18.809], [0.932, 4.043, 17.467], [6.337, 3.987, 17.587], [3.096, 3.949, 15.315], [8.087, 6.932, 11.274], [2.389, 8.772, 16.428], [3.929, 0.514, 12.167], [3.375, 2.045, 19.007], [0.828, 4.022, 12.916], [3.909, 7.601, 17.95], [7.523, 5.197, 16.041], [6.362, 1.558, 14.686], [6.785, 9.409, 15.569], [5.465, 7.577, 14.473], [1.257, 7.252, 17.486], [2.502, 8.604, 12.717], [5.488, 5.816, 15.799], [5.015, 4.09, 12.841]]}, "run_times": ["melt and quench of 2 cells with the learned potential PET-MAD, 64 runs (160 atoms): 1,968 to 5,215 s each on 4 vCPUs (AMD EPYC, Intel Xeon).", "r²SCAN relaxation, 125 runs (160 atoms): 128 to 1,288 s each on 16 vCPUs (AMD EPYC, Intel Xeon).", "HSE06 single point, 4 runs (160 atoms): 514 to 918 s each on 16 vCPUs (AMD EPYC, Intel Xeon)."]}